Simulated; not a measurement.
{"formula": "AlNbO4", "space_group": "P2/c", "property": "lattice thermal conductivity", "of": {"temperature_K": 300}, "method": {"name": "the phonons' Boltzmann equation with three-phonon, four-phonon and isotope scattering, and wave-like tunnelling between branches, on forces from r²SCAN", "program": "The DFT code, phono3py 4.13 and FourPhonon 1.3, with our own scripts for the force constants", "known_error": "In our test of r²SCAN near 300 K on 44 crystals that are bonded in three dimensions, it lay typically 13% above single crystals' measured values and 50% above polycrystals', and one in ten was off by a factor of 2."}, "notes": ["The conductivity is a mean over directions, for the perfect lattice as it is at 0 K, whether or not that survives to this temperature.", "The force constants were fitted to the forces in 118 randomly displaced supercells, with Born charges found by perturbation theory with r²SCAN.", "The strongest bonds set the cubic forces' share, which says little of a loosely held atom.", "The carriers' medians are weighted by the heat that each mode carries, and that of the free path needn't be the product of the other two. These medians follow whichever modes still carry the heat, so more scattering can raise them.", "Branches are counted from the lowest at each wavevector.", "The phonons' mesh has 729 wavevectors, and a listed mode's share of the heat is that of all its equivalent wavevectors together. The modes nearest Γ also stand for the longer waves that the mesh misses, so their shares, and those of the lowest frequencies, depend on the mesh.", "Tunnelling between branches is in the conductivity, and is left out of the shares of the heat and of the medians.", "The crystal is taken as perfectly ordered, and any mixing of its elements on one kind of site, as in a solid solution, would usually lower the conductivity, and greatly if their masses differ widely.", "An element's sites are numbered in the order in which the structure lists them.", "Wavevectors q are in the reciprocal axes of the conventional cell.", "The remaining notes are on the crystal's structure and ground state.", "In a wide-gap oxide of Ti, V, Nb, Ta, Mo or W, the gap in r²SCAN is typically 0 to 15% below the measured edge of absorption, by our tests."], "values": {"conductivity_W_per_m_K": 10, "conductivity_by_axis_W_per_m_K": {"a": 11, "b": 6.8, "c": 12}, "principal_conductivities_W_per_m_K": [6.8, 11, 12], "isotopically_pure_conductivity_W_per_m_K": 10, "conductivity_in_100_nm_grains_W_per_m_K": 6.9, "conductivity_by_axis_within_one_100_nm_grain_W_per_m_K": {"a": 7.5, "b": 4.7, "c": 8.7}, "frequency_below_which_heat_is_carried_in_100_nm_grains_cm-1": {"50%": 137, "90%": 381}, "percent_of_heat_by_the_lowest_three_branches_in_100_nm_grains": 60, "lattice_thermal_diffusivity_mm2_per_s": 3.5, "isochoric_heat_capacity_MJ_per_m3_K": 2.9, "heat_carriers": {"median_free_path_nm": 29, "median_speed_km_per_s": 3.9, "median_lifetime_ps": 6.2, "percent_of_heat_capacity_that_carries_half_the_heat": 0.99}, "frequency_below_which_heat_is_carried_cm-1": {"50%": 100, "90%": 333}, "percent_of_heat_by_frequency_cm-1": {"0 to 50": 12, "50 to 100": 38, "100 to 150": 16, "150 to 200": 10, "200 to 250": 5, "250 to 300": 5, "300 to 350": 4, "350 to 400": 3, "400 to 450": 2, "over 450": 4}, "percent_of_heat_by_branch": {"1": 17, "2": 26, "3": 29, "4": 3, "5": 3, "6": 3, "7 to 36": 20}, "modes_that_carry_the_most_heat": [{"branch": 3, "at": "q = (1/9, 0, 0)", "equivalent_wavevectors": 2, "frequency_cm-1": 68, "speed_km_per_s": 8.2, "lifetime_ps": 37, "percent_of_heat": 5.0}, {"branch": 3, "at": "q = (0, 0, 1/9)", "equivalent_wavevectors": 2, "frequency_cm-1": 67, "speed_km_per_s": 8.7, "lifetime_ps": 24, "percent_of_heat": 3.3}, {"branch": 3, "at": "q = (0, 1/9, 0)", "equivalent_wavevectors": 2, "frequency_cm-1": 55, "speed_km_per_s": 8.0, "lifetime_ps": 27, "percent_of_heat": 2.7}, {"branch": 2, "at": "q = (1/9, 1/9, 0)", "equivalent_wavevectors": 4, "frequency_cm-1": 52, "speed_km_per_s": 4.8, "lifetime_ps": 34, "percent_of_heat": 2.5}, {"branch": 2, "at": "q = (0, 1/9, 1/9)", "equivalent_wavevectors": 4, "frequency_cm-1": 50, "speed_km_per_s": 4.7, "lifetime_ps": 34, "percent_of_heat": 2.3}, {"branch": 2, "at": "q = (0, 0, 1/9)", "equivalent_wavevectors": 2, "frequency_cm-1": 37, "speed_km_per_s": 4.8, "lifetime_ps": 50, "percent_of_heat": 2.1}, {"branch": 2, "at": "q = (1/9, 0, 0)", "equivalent_wavevectors": 2, "frequency_cm-1": 39, "speed_km_per_s": 4.9, "lifetime_ps": 42, "percent_of_heat": 2.1}, {"branch": 3, "at": "q = (0, 1/9, 1/9)", "equivalent_wavevectors": 4, "frequency_cm-1": 81, "speed_km_per_s": 7.5, "lifetime_ps": 11, "percent_of_heat": 1.9}], "heat_capacity_weighted_anharmonic_linewidth_percent_of_frequency": 1.6, "cubic_forces_at_classical_thermal_displacements_percent_of_harmonic": 12, "four_phonon_percent_of_heat_carrying_phonons_scattering": 3, "tunnelling_percent_of_conductivity": 5}, "measured": ["Measured on NbAlO4 (C2/m): thermal conductivity 2 W/(m K) (polycrystal, 90.6% dense, 298 K, laser flash with DSC heat capacity)."], "structure": {"cell": {"a": 4.542, "b": 5.45, "c": 4.867, "beta": 91.88}, "sites": [["Al", "2e", 0, 0.1572, 0.25], ["Nb", "2f", 0.5, 0.6894, 0.25], ["O", "4g", 0.2227, 0.11, 0.9299], ["O", "4g", 0.2665, 0.3817, 0.4137]], "relaxed_in": "r²SCAN", "starting_structure": "a calculated one from the Alexandria database"}, "ground_state": {"method": "r²SCAN", "program": "dft", "energy_above_hull_meV_per_atom": 15, "magnetic_order": "none"}, "notes_on_the_results": {"notes": ["The direction of the lowest principal value lies along b.", "The conductivity would be 3% higher without four-phonon scattering, and unchanged in the relaxation-time approximation.", "Our own correction for the longest sound waves, which phono3py's mesh samples poorly, gives 14% of the conductivity.", "The grains' walls are taken to scatter every phonon. The conductivity in grains includes 0.53 W/(m K) of tunnelling, which was calculated again with the walls' scattering added to the modes' widths. The values by axis within one grain include tunnelling.", "Tunnelling isn't calculated again for the mean values without four-phonon scattering and with one isotope of each element, but is held at 0.52 W/(m K).", "By the fitted force constants, the lowest optical mode at Γ is 159 cm⁻¹, moving the atoms mostly along a, with 90% of its kinetic energy on Nb; and the lowest mode of the waves that double the cell, at q = (0, 1/2, 0), is 72 cm⁻¹, moving the atoms mostly along a, with 73% of its kinetic energy on Nb, 14% on O (12% on O1) and 12% on Al. A mode can be low because its atoms are heavy, so these shares needn't show which atom is held most loosely.", "A separate calculation of its harmonic spectrum, by frozen waves, found no imaginary mode at its own wavevectors.", "The remaining notes are on the crystal's structure and ground state.", "The crystal lies 15 meV per atom above another structure of this formula, one from the Materials Project in space group C2/m."]}, "run_times": {"this_property": ["Drawing of randomly displaced supercells: 2 s on 4 vCPUs (Intel Xeon).", "r²SCAN single point, 38 runs (60 atoms): from 7 s to 12 s (both of those: 2×2×2 k-mesh) on 16 vCPUs, summing to 5.6 min.", "r²SCAN single point, 84 runs: from 9 s (36 atoms, 2×2×2 k-mesh) to 23 s (48 atoms, 12 k-points) on 4 vCPUs (AMD EPYC), summing to 21 min.", "r²SCAN DFPT permittivity and Born charges with their ground state (12 atoms, 90 k-points, further k-points of its own for the field's response): 10 s on 16 vCPUs (AMD EPYC).", "phono3py and FourPhonon, phonon Boltzmann transport with three-phonon scattering and randomly sampled four-phonon processes, after a fit of force constants to given forces (12 atoms, 729 three-phonon q-points): 6.1 min on 16 vCPUs (Intel Xeon).", "Together these used 4.5 vCPU-hours."]}}